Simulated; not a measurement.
{"formula": "RbLiUSe3", "space_group": "Cmcm", "property": "magnetic ground state among collinear orders", "method": {"name": "r²SCAN+rVV10", "program": "dft", "known_error": "On compounds of Ce, Yb and the actinides in our tests, it told rightly whether a magnet has a net moment or is an antiferromagnet in 29 of 41, and gave moments to 30 of 43 that have no magnetic order. Its competing phases and elements may have used any of our builds. Put on one zero, their energies agreed within 0.13 meV per atom in nine of ten, but about one magnetic run in fifty ended in another state."}, "notes": ["The moments are spins alone, and a site's is that within a sphere whose radius is about 0.4 of its atom's shortest bond.", "A label such as Se1 counts that element's sites, in the structure's order.", "The values with spin–orbit coupling rest on a further run, with no atom moved and the spins started along c. All the others leave it out. A small change in an actinide's spin doesn't show that the coupling matters little.", "A partly filled 5f shell has several states in r²SCAN, and a calculation can end in one that is up to 0.1 eV per atom above the lowest, with another gap and another ranking of the magnetic orders.", "The moments on uranium are the spins alone, without the orbital moment, which opposes the spin and is usually as large or larger. The real moments on uranium, and their order, may be quite different, or they may vanish.", "r²SCAN puts the filled 5f levels of uranium too high and the empty ones too low, so the real gap may be much wider than r²SCAN's.", "With spin–orbit coupling a gap in r²SCAN+rVV10 is usually too narrow, so it needn't be nearer the real one than the gap without."], "caution": "Some of these results are doubtful; see the notes after them.", "structure": {"cell": {"a": 4.266, "b": 14.48, "c": 10.963}, "sites": [["Rb", "4c", 0, 0.2586, 0.25], ["Li", "4c", 0, 0.5383, 0.25], ["U", "4a", 0, 0, 0], ["Se", "4c", 0, 0.9452, 0.25], ["Se", "8f", 0, 0.3753, 0.5511]], "relaxed_in": "r²SCAN+rVV10", "starting_structure": "a calculated one from the Open Quantum Materials Database"}, "values": {"magnetic_order": "antiferromagnetic", "kind_of_order_is_decided_in_this_method": true, "net_moment_μB_per_formula_unit": 0.0, "site_moments_μB": {"U": [1.99, -1.99], "Se1": [0.04, -0.04]}, "with_spin_orbit": {"sizes_of_spin_moments_μB": {"U": 1.86}}, "without_it_on_the_same_k_points": {"sizes_of_spin_moments_μB": {"U": 1.99}}, "list_of_orders": [{"order": "the ground state's order (spins opposed in all of the U–U pairs at 4.23 Å, none at 5.47 Å and half at 7.59 Å)", "energy_meV_per_magnetic_atom": -18.3}, {"order": "spins opposed in all of the U–U pairs at 4.23 Å, half at 5.47 Å and half at 7.59 Å", "energy_meV_per_magnetic_atom": -15.3}, {"order": "spins opposed in all of the U–U pairs at 4.23 Å, all at 5.47 Å and half at 7.59 Å", "energy_meV_per_magnetic_atom": -12.6}, {"order": "spins opposed in none of the U–U pairs at 4.23 Å, half at 5.47 Å and none at 7.59 Å", "energy_meV_per_magnetic_atom": -0.6}, {"order": "parallel spins", "energy_meV_per_magnetic_atom": 0}]}, "ground_state": {"method": "r²SCAN+rVV10", "program": "dft", "energy_above_hull_meV_per_atom": 0}, "notes_on_the_results": {"notes": ["By their coarse meshes of k-points, the list's energies can be several meV off.", "Spins are opposed in all of the U–U pairs at 4.27 Å and in none at 5.48 Å. The spins form alternating (110) layers, 4.1 Å apart. The pairs that Se bridges at over 140° are U–Se–U at 5.48 Å (148°), all parallel.", "This is the lowest state found from ten collinear starts. The list's distances and energies, per U, are from rougher runs with fewer k-points, on the structure relaxed from parallel spins. With the two compared states relaxed and with the full k-points, this state lies 1.9 meV per U below parallel spins. The list leaves out further states, from +0.6 up. In the list, the state at 0 is a metal.", "In its magnetic order, a distortion shifts atoms by up to 0.01 Å, which is averaged out in the structure that is given.", "The ground state's band edges weren't searched for again with spin–orbit coupling, so its gap with that may be too wide."]}}